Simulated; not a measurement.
{"formula": "Au4In", "space_group": "P2_1/c", "property": "electric field gradients and quadrupole couplings", "method": {"name": "r²SCAN", "program": "dft", "known_error": "These runs use's own PAW data, which differ from the ground state's."}, "notes": ["The gradients are for atoms at rest. Vzz is the tensor's principal value of largest size. A coupling is the size of eQVzz/h, for the isotope's tabulated quadrupole moment Q (Stone, IAEA, INDC(NDS)-0833, 2021). A site's number counts its element's sites in the structure's order.", "Spin–orbit coupling is left out, which can move the gradients at and beside Au and In. In our tests it moved some heavy elements' by next to nothing, and Bi's in Bi₂Se₃ by over half."], "caution": "Some of these results are doubtful; see the notes after them.", "values": {"sites": {"Au1": {"Vzz_1e21_V_per_m2": -12.0, "asymmetry": 0.96, "Vzz_axis": "at 37° to its shortest bond (to Au)", "isotope": "197Au", "quadrupole_coupling_size_MHz": 159, "highest_NQR_line_MHz": 90.6}, "Au2": {"Vzz_1e21_V_per_m2": -15.3, "asymmetry": 0.57, "Vzz_axis": "at 46° to its shortest bond (to Au)", "isotope": "197Au", "quadrupole_coupling_size_MHz": 202, "highest_NQR_line_MHz": 106}, "In": {"Vzz_1e21_V_per_m2": 26.2, "asymmetry": 0.08, "isotope": "115In", "quadrupole_coupling_size_MHz": 490, "highest_NQR_line_MHz": 81.6}}}, "structure": {"cell": {"a": 4.086, "b": 5.663, "c": 9.596, "beta": 114.15}, "sites": [["Au", "4e", 0.1542, 0.0658, 0.4003], ["Au", "4e", 0.4858, 0.2151, 0.7324], ["In", "2a", 0, 0, 0]], "relaxed_in": "r²SCAN", "starting_structure": "a calculated one from the Alexandria database"}, "ground_state": {"method": "r²SCAN", "program": "dft", "energy_above_hull_meV_per_atom": 51, "magnetic_order": "none"}, "notes_on_the_results": {"notes": ["By Löwdin's projections in the DFT code, Au1's d orbitals hold 9.74 electrons, and dxy + dx²−y² − (dxz + dyz)/2 − dz² is +0.02, with z along the axis of Vzz; Au2's d orbitals hold 9.72 electrons, and dxy + dx²−y² − (dxz + dyz)/2 − dz² is +0.01, with z along the axis of Vzz. These counts move charge from anions to cations, so they compare only between sites with like neighbours, and to about 0.03 electron. A positive imbalance makes Vzz more positive, but uneven p orbitals, which aren't counted, often outweigh it.", "The gradient at Au1 and Au2 is less sure than the known error says. Those of linear gold(I) were 11 to 38% too small, and those of square-planar gold(III) up to 1.9 mm/s off, most of all where the measured one is near zero.", "At In, a coarser mesh of k-points may change the gradient by up to a quarter, or by 0.04 × 10²¹ V/m² where it is small.", "Where the asymmetry is near 1, Vzz's sign and axis say little.", "The remaining notes are on the crystal's structure and ground state.", "Another structure of this formula, one from Alexandria in space group P-1, lies 48 meV per atom below the crystal."]}, "run_times": {"this_property": ["r²SCAN single point with electric field gradients (10 atoms, 1,960 k-points): 1.9 min on 16 vCPUs (Intel Xeon).", "r²SCAN single point with electric field gradients on a coarser k-mesh as a check (10 atoms, 880 k-points): 69 s on 4 vCPUs (Intel Xeon).", "r²SCAN single point (10 atoms, 432 k-points): 34 s on 16 vCPUs (Intel Xeon).", "Together these used 45 vCPU-minutes."]}}